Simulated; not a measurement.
{"formula": "LiIn2NpCl6", "space_group": "C2/m", "property": "Mössbauer parameters", "of": {"nucleus": "237Np"}, "method": {"name": "r²SCAN", "program": "dft", "known_error": "In our tests its isomer shifts missed 6 measured ones by 6 mm/s on average, of a range of 92."}, "notes": ["The parameters are for atoms at rest. They are calculated with harder PAW data than usual. Velocities are for the γ ray of 59.54 keV. They are calculated without the U, on the structure and in the magnetic order that r²SCAN+U gave. The coupling is eQVzz, for the ground level's tabulated quadrupole moment Q of +3886 mb (Stone, IAEA, INDC(NDS)-0833, 2021).", "The isomer shift is against NpAl₂, from the density at the nucleus by a straight line that is fitted to the measured shifts of 6 sites. So few sites, of which only one is in a metal, make the known error itself unsure. The one of Np(VI) was missed by 16 mm/s when it was left out of the fit. We haven't compared this nucleus's calculated couplings with measured ones.", "Spin–orbit coupling is left out, which can move the gradients at and beside In and Np. In our tests it moved some heavy elements' by next to nothing, and Bi's in Bi₂Se₃ by over half.", "The gradients are those of the magnetic state, whose order, uneven filling of the orbitals or slight distortion can give a site a gradient or an asymmetry that the structure's symmetry forbids.", "The remaining notes are on the crystal's structure and ground state.", "The ground state's moments on neptunium are the spins alone, without the orbital moments that spin–orbit coupling brings. The real moments on neptunium, and their order, may be quite different, or they may vanish.", "With spin–orbit coupling a gap in r²SCAN+U is usually too narrow, so it needn't be nearer the real one than the gap without.", "r²SCAN+U can choose the wrong magnetic order, or give one to a crystal that really has none."], "caution": "The crystal's structure or ground state is in some doubt; see the notes after the results.", "values": {"sites": {"Np": {"isomer_shift_mm_per_s": 29, "quadrupole_coupling_mm_per_s": null}}}, "structure": {"cell": {"a": 12.573, "b": 7.377, "c": 7.486, "beta": 125.55}, "sites": [["Li", "2a", 0, 0, 0], ["In", "4i", 0.2538, 0, 0.7803], ["Np", "2d", 0, 0.5, 0.5], ["Cl", "4i", 0.2396, 0, 0.3265], ["Cl", "8j", 0.0519, 0.2425, 0.8067]], "relaxed_in": "r²SCAN+U (U = 1 eV on Np)", "starting_structure": "a calculated one from the Alexandria database"}, "ground_state": {"method": "r²SCAN+U", "program": "dft", "energy_above_hull_meV_per_atom": 52, "magnetic_order": "ferromagnetic", "kind_of_order_is_decided_in_this_method": false}, "notes_on_the_results": {"notes": ["At Np the calculation gives a quadrupole coupling eQVzz of −14.57 mm/s, from Vzz = −7.45 at 27° to its shortest bond (to Cl) and η = 0.03, with Vzz in 10²¹ V/m².", "No quadrupole coupling is given as a value, since the f shell may be partly filled, and this calculation can't be relied on for which of its orbitals are filled.", "No hyperfine field is given, since at Np it usually comes mostly from the 5f electrons' orbital moment, which needs spin–orbit coupling.", "The remaining notes are on the crystal's structure and ground state.", "The magnetic order is undecided, since the lowest states are too close to rank with confidence. The spins lie 7.3 Å or more apart and hardly couple, so they would be paramagnetic at all but the lowest temperatures.", "The gap depends on the order: in r²SCAN+U and on the same k-points, another state, with opposed spins and no net moment, has a gap that is 0.05 eV wider.", "The electrons with a U may settle in several states, and this is the lowest that a search found in this cell."]}, "run_times": {"this_property": ["r²SCAN single point (10 atoms, 36 k-points, spin-polarised): 35 s on 4 vCPUs (Intel Xeon).", "r²SCAN single point (10 atoms, 5×5×5 k-mesh, spin-polarised): 25 s on 16 vCPUs (Intel Xeon).", "r²SCAN single point with electric field gradients (10 atoms, 5×5×5 k-mesh, spin-polarised, 800 eV cutoff): 2.1 min on 16 vCPUs (Intel Xeon).", "Together these used 43 vCPU-minutes."]}}